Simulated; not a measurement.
{"formula": "CsSrNpCl6", "space_group": "P-31c", "property": "effective masses", "method": {"name": "r²SCAN+rVV10 without spin–orbit coupling or phonons, as the bare bands' conductivity masses, averaged over each edge's carriers at 300 K", "program": "The DFT code and BoltzTraP2 26.3.1", "known_error": "Our tests don't cover masses that fail their checks, or that are from a gap under 0.1 eV."}, "notes": ["Carrier masses, by BoltzTraP2 on the DFT code's bands in r²SCAN+rVV10 without spin–orbit coupling, whose gap is 2.00 eV. They are averaged over the carriers in all of a band edge's valleys at 300 K, with one relaxation time. The figures in these notes are only a guide, and aren't given as values.", "Values are capped at 50 mₑ. A heavier mass is only rough, and the interpolation's noise can make it far too light.", "In reality an actinide's 5f bands are much changed by spin–orbit coupling and by correlation, which are left out, so the figures for any edge that is made of them are only a rough guide.", "The remaining notes are on the crystal's structure and ground state.", "A partly filled 5f shell has several states in r²SCAN, and a calculation can end in one that is up to 0.1 eV per atom above the lowest, with another gap and another ranking of the magnetic orders.", "The ground state's moments on neptunium are the spins alone, without the orbital moments that spin–orbit coupling brings. The real moments on neptunium, and their order, may be quite different, or they may vanish.", "r²SCAN puts the filled 5f levels of neptunium too high and the empty ones too low, so the real gap may be much wider than r²SCAN's, as it was by 1.5 to 2 eV in our tests of three dioxides.", "With spin–orbit coupling a gap in r²SCAN+rVV10 is usually too narrow, so it needn't be nearer the real one than the gap without.", "r²SCAN+rVV10 can choose the wrong magnetic order, or give one to a crystal that really has none."], "caution": "The crystal's structure or ground state is in some doubt; see the notes after the results.", "values": {"electron_mass_mₑ": null, "hole_mass_mₑ": null}, "structure": {"cell": {"a": 7.543, "c": 13.663}, "sites": [["Cs", "2b", 0, 0, 0], ["Sr", "2c", "1/3", "2/3", 0.25], ["Np", "2d", "2/3", "1/3", 0.25], ["Cl", "12i", 0.0126, 0.387, 0.637]], "relaxed_in": "r²SCAN+rVV10", "starting_structure": "a calculated one from the Alexandria database"}, "ground_state": {"method": "r²SCAN+rVV10", "program": "dft", "energy_above_hull_meV_per_atom": 95, "magnetic_order": "ferromagnetic", "kind_of_order_is_decided_in_this_method": false}, "notes_on_the_results": {"notes": ["Electrons, whose edge lies at M: 800 mₑ in the ab plane and 3000 along c, with a harmonic mean of 1100. Their density-of-states mass, that of one band with both spins which would hold as many carriers as all their valleys do, is 27.6 mₑ. At the edge's own wavevector, the next band of its spin lies 0.01 eV higher. Among the states within 0.1 eV of the edge, that vertical distance falls to zero. The other spin's edge lies about 0.84 eV higher.", "Holes, whose edge lies at Γ: 200 mₑ in the ab plane and 1100 along c, with a harmonic mean of 280. Their band comes within 0.02 eV of that edge at M, where the gap counts as direct. Their density-of-states mass, that of one band with both spins which would hold as many carriers as all their valleys do, is 25.5 mₑ. Two bands of one spin meet at the edge, to within 5 meV. The other spin's edge lies about 2.89 eV lower.", "The interpolation failed our checks on a uniform k-mesh of 75 points, so these masses are from one of 320, with any finer points near the band edges.", "These masses aren't settled, since they fail our usual checks: the electrons' and holes' interpolated slopes are too far from the calculated ones.", "The remaining notes are on the crystal's structure and ground state.", "The magnetic order is undecided, since the lowest states are too close to rank with confidence. The spins lie 7.5 Å or more apart and hardly couple, so they would be paramagnetic at all but the lowest temperatures."]}, "run_times": {"this_property": ["r²SCAN+rVV10 single point with band energies, 10 runs (18 atoms, 75 k-points, spin-polarised): from 27 s (bands at 12 k-points) to 11 min (bands at 320 k-points) on 16 vCPUs, summing to 41 min.", "BoltzTraP2, band interpolation and Boltzmann transport, 2 runs (18 atoms, 14 bands): 4 s (12 irreducible k-points) and 5 s (40 irreducible k-points) on 4 vCPUs (AMD EPYC).", "Together these used 11 vCPU-hours."]}}